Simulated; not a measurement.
{"formula": "Ba2ZrO4", "space_group": "Pbam", "property": "band gap under pressure", "method": {"name": "r²SCAN, from cells of slightly less and more volume with the shape and atoms relaxed, at 0 K", "program": "dft", "known_error": "In our tests of r²SCAN on nine mostly stiff crystals without moments, the gap's dE/d ln V was on average 1.0 eV from the measured one and its dE/dP 7 meV per GPa, though a soft crystal's error per GPa can be many times that."}, "notes": ["The remaining notes are on the crystal's structure and ground state.", "The gap in r²SCAN is typically 20 to 30% too narrow, by our tests."], "caution": "Some of these results are doubtful; see the notes after them.", "structure": {"cell": {"a": 6.436, "b": 10.703, "c": 3.453}, "sites": [["Ba", "4g", 0.0628, 0.3228, 0], ["Zr", "2b", 0, 0, 0.5], ["O", "4g", 0.1985, 0.0474, 0], ["O", "4h", 0.1279, 0.8227, 0.5]], "relaxed_in": "r²SCAN", "starting_structure": "a guess, made by putting other elements into a known structure and scaling its cell"}, "values": {"gap_slope_with_pressure_meV_per_GPa": 0.7, "gap_slope_with_log_volume_eV": -0.07, "least_direct_gap_slope_with_log_volume_eV": -1.06, "hydrostatic_bulk_modulus_GPa": 105}, "ground_state": {"method": "r²SCAN", "program": "dft", "energy_above_hull_meV_per_atom": 120, "band_gap_eV": 3.5, "magnetic_order": "none"}, "notes_on_the_results": {"notes": ["With 2% less and more volume (steps of 0.02 in ln V), and the shape and atoms relaxed, the pressure changes by +2.18 and −2.00 GPa, which is a bulk modulus of 105 GPa. Each 1% of volume changes a by 0.26%, b by 0.43% and c by 0.30%.", "The r²SCAN gap changes by −1 meV when squeezed and by −4 meV when stretched, so dE/d ln V is −0.07 eV and dE/dP is 0.7 meV per GPa. The two sides differ, so that slope is rough.", "The least direct gap changes by +20 meV when squeezed and by −22 meV when stretched, so its dE/d ln V is −1.06 eV and its dE/dP is 10.1 meV per GPa.", "A slope of under 1 eV in the volume is within the method's error, so even its sign is unsure.", "The remaining notes are on the crystal's structure and ground state.", "The crystal lies 120 meV per atom above another structure of this formula, a measured one (COD 1534861) in space group I4/mmm."]}, "run_times": {"this_property": ["r²SCAN relaxation in a fixed cell, 8 runs (14 atoms, 162 k-points): from 10 s (1 step) to 20 s (4 steps) on 16 vCPUs (AMD EPYC), summing to 1.9 min.", "r²SCAN single point with band energies, 3 runs (14 atoms, 48 k-points, bands at 38 k-points): 17 to 19 s each on 4 vCPUs (AMD EPYC), summing to 54 s.", "Together these used 33 vCPU-minutes."]}}